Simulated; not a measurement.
{"formula": "PrEr3S6", "space_group": "P2_1/m", "property": "elastic stiffness", "method": {"name": "r²SCAN, from the stresses under strains of about 1% with the atoms relaxed, at 0 K", "program": "our DFT code", "known_error": "In our tests of r²SCAN on semiconductors and insulators without moments, the bulk modulus was typically 6% from the measured one (167 crystals), and the shear modulus 4%, mostly too high (57)."}, "notes": ["The constants are the independent ones, in Voigt's notation, with x along a and y in the plane of a and b.", "The first three moduli are a polycrystal's, as Hill's means of Reuss's and Voigt's bounds, and they give the sound speeds and the Debye temperature. The hydrostatic bulk modulus is a single crystal's, in the limit of zero pressure. The minimum conductivity is Cahill's estimate of what vibrations alone would carry in the same solid fully disordered, at high temperature, and isn't the crystal's.", "An elastically stable crystal can still have unstable vibrations.", "With 4f held in the core, any softening from those electrons' order or their response to a strain is left out. In our tests on 19 such crystals of trivalent lanthanides, eight of them elements, the bulk modulus was typically 4% from the measured one.", "The remaining notes are on the crystal's structure and ground state.", "Pr and Er are calculated as trivalent, with their 4f electrons held in the core, so those moments and levels are left out. Their PAW files are pslibrary's, regenerated with an added f projector that was set by agreement with VASP.", "The gap in r²SCAN is typically 20 to 30% too narrow, by our tests."], "structure": {"cell": {"a": 11.01, "b": 3.964, "c": 11.282, "beta": 108.86}, "sites": [["Pr", "2e", 0.0501, 0.25, 0.1959], ["Er", "2e", 0.1616, 0.25, 0.5874], ["Er", "2e", 0.4428, 0.25, 0.3331], ["Er", "2e", 0.6795, 0.25, 0.0017], ["S", "2e", 0.1202, 0.25, 0.9637], ["S", "2e", 0.3938, 0.25, 0.5575], ["S", "2e", 0.4778, 0.25, 0.1115], ["S", "2e", 0.7321, 0.25, 0.7711], ["S", "2e", 0.8017, 0.25, 0.2514], ["S", "2e", 0.9181, 0.25, 0.5922]], "relaxed_in": "r²SCAN", "starting_structure": "a calculated one from the Materials Project"}, "values": {"bulk_modulus_GPa": 79.5, "shear_modulus_GPa": 38.5, "young_modulus_GPa": 99.5, "poisson_ratio": 0.29, "elastically_stable": true, "elastic_constants_GPa": {"C11": 132, "C12": 39.7, "C13": 57.7, "C22": 140, "C23": 54.2, "C33": 144, "C44": 41.4, "C55": 38.4, "C66": 28.6, "C15": 0.6, "C25": -1.0, "C35": -9.9, "C46": -0.6}, "density_g_per_cm3": 5.95, "hydrostatic_bulk_modulus_GPa": 79.1, "bulk_modulus_bounds_GPa": [79.1, 79.9], "shear_modulus_bounds_GPa": [37.7, 39.3], "universal_anisotropy_index": 0.22, "bulk_over_shear_modulus": 2.06, "young_moduli_along_x_y_z_GPa": [106, 117, 105], "linear_compressibilities_along_x_y_z_per_TPa": [4.71, 4.48, 3.45], "longitudinal_sound_speed_km_per_s": 4.69, "transverse_sound_speed_km_per_s": 2.54, "mean_sound_speed_km_per_s": 2.84, "debye_temperature_K": 296, "minimum_lattice_thermal_conductivity_W_per_m_K": 0.67}, "ground_state": {"method": "r²SCAN", "program": "our DFT code", "energy_above_hull_meV_per_atom": 0, "magnetic_order_without_4f_moments": "none"}, "run_times": {"this_property": ["Our DFT code, r²SCAN relaxation in a fixed cell for the elastic constants, 9 runs (20 atoms, 48 k-points): from 15 s (3 steps) to 34 s (5 steps) on 16 vCPUs (AMD EPYC), summing to 3.9 min."]}}